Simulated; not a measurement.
{"formula": "C10H12CoNO7P", "space_group": "P-1", "property": "orbital make-up of the electronic states", "method": {"name": "r²SCAN+rVV10, with Löwdin's projections of the states", "program": "our DFT code", "known_error": "In our tests on 61 crystals, our DFT code and VASP agreed within 0.05 eV on a centre and 1 point on a share nine times in ten, but another choice of orbitals often changes a share by 10 to 60% of itself, and typically moves a centre by 0.1 eV, or by 0.3 for an early metal's d and 0.7 for a metal's p."}, "notes": ["Our DFT code projects the states on free atoms' orbitals, made orthogonal by Löwdin's method, and our own script averages over energy, so counts and shares are approximate.", "A shell's centre is the mean energy of the middle 80% of its filled states, over all its element's atoms, and its marks are the means around their 10% and 90% points. Its count includes its share of the bonds, so a formally empty shell has one too.", "Energies are from the valence-band top, and states are counted down to −12 eV. A shell may have gaps between its marks, so its centre is a mean and needn't be a level. Weight in a distant band can pull a mark far out, and the centre too.", "The shares of the highest filled and the lowest empty state are means over any states that are degenerate with them. Those within 0.3 eV can differ, since a flatter band nearby can outweigh that state.", "The rest of the states lies in shells that aren't named, such as most elements' outer s, or in no orbital, as between the atoms. Most metals' empty p shells aren't projected on, so their neighbours' counts and shares take in part of that weight.", "The remaining notes are on the crystal's structure and ground state.", "Without a U, the gap in r²SCAN+rVV10 of a compound with moments on an open d shell can be several times too narrow.", "r²SCAN+rVV10 can choose the wrong magnetic order, or give one to a crystal that really has none."], "caution": "Some of these results are doubtful; see the notes after them.", "values": {"filled_shells": {"N 2p": {"electrons_per_atom": 2.8, "centre_eV": -6.45, "lower_mark_eV": -10.1, "upper_mark_eV": -2.3}, "H 1s": {"electrons_per_atom": 0.6, "centre_eV": -7.58, "lower_mark_eV": -10.8, "upper_mark_eV": -4.6}, "Co 3d": {"electrons_per_atom": 7.2, "centre_eV": -1.95, "lower_mark_eV": -5.2, "upper_mark_eV": -0.1}, "C 2p": {"electrons_per_atom": 2.5, "centre_eV": -6.76, "lower_mark_eV": -10.2, "upper_mark_eV": -3.2}, "P 3p": {"electrons_per_atom": 1.3, "centre_eV": -6.74, "lower_mark_eV": -9.4, "upper_mark_eV": -3.7}, "O 2p": {"electrons_per_atom": 4.8, "centre_eV": -5.21, "lower_mark_eV": -9.0, "upper_mark_eV": -2.6}}, "shares_within_0.3_eV_of_the_valence_band_top_percent": {"Co 3d": 89, "O 2p": 8, "C 2p": 1, "the rest": 1}, "shares_within_0.3_eV_of_the_conduction_band_bottom_percent": {"C 2p": 77, "O 2p": 16, "H 1s": 2, "the rest": 5}, "shares_of_the_highest_filled_state_percent": {"Co 3d": 88, "O 2p": 10, "C 2p": 1, "the rest": 1}, "shares_of_the_lowest_empty_state_percent": {"C 2p": 76, "O 2p": 14, "H 1s": 3, "the rest": 6}}, "structure": {"cell": {"a": 5.292, "b": 5.584, "c": 20.341, "alpha": 95.33, "beta": 94.11, "gamma": 108.05}, "sites": [["N", "2i", 0.1992, 0.1366, 0.2996], ["H", "2i", 0.0687, 0.8631, 0.8106], ["H", "2i", 0.0881, 0.4604, 0.3142], ["H", "2i", 0.1282, 0.8105, 0.6578], ["H", "2i", 0.2177, 0.7855, 0.269], ["H", "2i", 0.1999, 0.6357, 0.9002], ["H", "2i", 0.2239, 0.098, 0.0162], ["H", "2i", 0.2789, 0.3334, 0.7869], ["H", "2i", 0.3796, 0.8374, 0.5676], ["H", "2i", 0.4255, 0.8849, 0.4319], ["H", "2i", 0.5027, 0.1141, 0.2433], ["H", "2i", 0.4081, 0.1085, 0.877], ["H", "2i", 0.4251, 0.6012, 0.7026], ["Co", "2i", 0.1308, 0.2007, 0.5633], ["C", "2i", -0.0017, 0.5711, 0.8752], ["C", "2i", 0.0761, 0.3021, 0.1745], ["C", "2i", 0.1137, 0.8874, 0.3004], ["C", "2i", 0.0809, 0.2953, 0.339], ["C", "2i", 0.1043, 0.7937, 0.0582], ["C", "2i", 0.1872, 0.646, 0.1073], ["C", "2i", 0.3347, 0.3877, 0.2071], ["C", "2i", 0.419, 0.2592, 0.2629], ["C", "2i", 0.4484, 0.7273, 0.1382], ["C", "2i", 0.5205, 0.6, 0.1878], ["P", "2i", 0.2481, 0.4025, 0.4236], ["O", "2i", 0.0702, 0.2261, 0.6681], ["O", "2i", 0.1266, 0.2691, 0.9689], ["O", "2i", 0.1476, 0.1701, 0.4615], ["O", "2i", 0.165, 0.6306, 0.4478], ["O", "2i", 0.2946, 0.9981, 0.0478], ["O", "2i", 0.4069, 1.0147, 0.584], ["O", "2i", 0.4519, 0.5305, 0.5808]], "relaxed_in": "r²SCAN+rVV10", "starting_structure": "a measured one from the Crystallography Open Database"}, "ground_state": {"method": "r²SCAN+rVV10", "program": "our DFT code", "energy_above_hull_meV_per_atom": 170, "magnetic_order": "antiferromagnetic"}, "notes_on_the_results": {"notes": ["What a shell has below the lowest energy that is counted, as in the 2s bands of N, O and F, is left out, so its count can be short. That limit may run through a band here, so the marks and centres of N 2p, H 1s and C 2p may depend on it."]}, "run_times": {"this_property": ["Our DFT code, r²SCAN+rVV10 single point with density of states (128 atoms, 45 k-points, 198-point k-mesh for the density of states, spin-polarised): 32 min on 16 vCPUs (AMD EPYC)."]}}